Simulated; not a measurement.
{"formula": "Ca12Zn5In", "space_group": "Immm", "property": "electric field gradients and quadrupole couplings", "method": {"name": "r²SCAN", "program": "dft", "known_error": "These runs use the DFT code's usual PAW data, as the ground state did."}, "notes": ["The gradients are for atoms at rest. Vzz is the tensor's principal value of largest size. A coupling is the size of eQVzz/h, for the isotope's tabulated quadrupole moment Q (Stone, IAEA, INDC(NDS)-0833, 2021). A site's number counts its element's sites in the structure's order.", "Spin–orbit coupling is left out, which can move the gradients at and beside In. In our tests it moved some heavy elements' by next to nothing, and Bi's in Bi₂Se₃ by over half.", "The gradients are those of the magnetic state, whose order, uneven filling of the orbitals or slight distortion can give a site a gradient or an asymmetry that the structure's symmetry forbids. Where it makes a site's atoms differ, the largest is given. An NQR line leaves out the hyperfine field of that order, which would split it.", "The remaining notes are on the crystal's structure and ground state.", "r²SCAN can give a metal moments that are too large, or that the real one lacks, and can choose the wrong order."], "caution": "Some of these results are doubtful; see the notes after them.", "values": {"sites": {"Ca1": {"Vzz_1e21_V_per_m2": 2.39, "asymmetry": 0.97, "isotope": "43Ca", "quadrupole_coupling_size_MHz": 2.36, "highest_NQR_line_MHz": 0.454}, "Ca2": {"Vzz_1e21_V_per_m2": -1.05, "asymmetry": 0.2, "isotope": "43Ca", "quadrupole_coupling_size_MHz": 1.03, "highest_NQR_line_MHz": 0.221}, "Ca3": {"Vzz_1e21_V_per_m2": -2.19, "asymmetry": 0.23, "isotope": "43Ca", "quadrupole_coupling_size_MHz": 2.16, "highest_NQR_line_MHz": 0.461}, "Zn1": {"Vzz_1e21_V_per_m2": 2.11, "asymmetry": 0.81, "isotope": "67Zn", "quadrupole_coupling_size_MHz": 6.22, "highest_NQR_line_MHz": 1.7}, "Zn2": {"Vzz_1e21_V_per_m2": 2.92, "asymmetry": 0.69, "isotope": "67Zn", "quadrupole_coupling_size_MHz": 8.61, "highest_NQR_line_MHz": 2.4}, "Zn3": {"Vzz_1e21_V_per_m2": 2.29, "asymmetry": 0.54, "isotope": "67Zn", "quadrupole_coupling_size_MHz": 6.75, "highest_NQR_line_MHz": 1.93}, "In": {"Vzz_1e21_V_per_m2": -5.0, "asymmetry": 0.49, "Vzz_axis": "along c", "isotope": "115In", "quadrupole_coupling_size_MHz": 93.4, "highest_NQR_line_MHz": 15.3}}}, "structure": {"cell": {"a": 9.938, "b": 10.338, "c": 10.879}, "sites": [["Ca", "8l", 0, 0.1891, 0.2424], ["Ca", "8m", 0.3018, 0, 0.3327], ["Ca", "8n", 0.2792, 0.1808, 0], ["Zn", "2a", 0, 0, 0], ["Zn", "4g", 0, 0.3471, 0], ["Zn", "4j", 0.5, 0, 0.1178], ["In", "2c", 0.5, 0.5, 0]], "relaxed_in": "r²SCAN", "starting_structure": "a calculated one from the Alexandria database"}, "ground_state": {"method": "r²SCAN", "program": "dft", "energy_above_hull_meV_per_atom": 14, "magnetic_order": "ferromagnetic", "kind_of_order_is_decided_in_this_method": false}, "notes_on_the_results": {"notes": ["At Ca1, Ca2, Ca3, Zn1, Zn2 and Zn3, a coarser mesh of k-points may change the gradient by up to a quarter, or by 0.04 × 10²¹ V/m² where it is small.", "Where the asymmetry is near 1, Vzz's sign and axis say little.", "The remaining notes are on the crystal's structure and ground state.", "The magnetic order is undecided, since no order with opposed spins was tried."]}, "run_times": {"this_property": ["r²SCAN single point with electric field gradients (18 atoms, 7×7×7 k-mesh, spin-polarised): 2.7 min on 16 vCPUs (Intel Xeon).", "r²SCAN single point with electric field gradients on a coarser k-mesh as a check (18 atoms, 192 k-points, spin-polarised): 4.6 min on 16 vCPUs (Intel Xeon).", "Together these used 1.9 vCPU-hours."]}}